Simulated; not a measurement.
{"formula": "GeO2", "space_group": "P4_2/mnm", "property": "relaxed structure and ground state", "method": {"name": "HSEsol", "program": "dft", "in_general": "The crystal is relaxed with density functional theory in a plane-wave PAW code, using HSEsol, a hybrid of PBEsol with a quarter of exact exchange at short range, with spin. DFT starts from a learned potential's guess (PET-MAD or PET-OMat) where that lies near the starting structure, and from the starting structure too where the guess goes far. A few collinear magnetic orders are tried wherever a moment survives, and the relaxation keeps the starting symmetry unless such an order lowers it. All this is at 0 K, for perfectly ordered crystals, without zero-point energy, spin–orbit coupling, a Hubbard U or long-range dispersion forces. Here r²SCAN relaxes each crystal first and searches its magnetic orders. HSEsol then relaxes it again on a coarser k-mesh, and its energy is corrected to the usual mesh by the change that r²SCAN shows between the two. In HSE06, where we tested it, that leaves an error of about 2 meV per atom in an insulator, and up to 20 in a metal. Where both functionals give a crystal no moments and a gap of over 0.15 eV, and r²SCAN shows that the coarser mesh displaces its structure, that is corrected in the same way.", "caveats": ["HSEsol keeps HSE06's screening length, which HSE06's authors chose partly by its agreement with 13 solids' measured band gaps, and this crystal may have been among them."]}, "values": {"volume_Å3_per_atom": 9.08, "density_g_per_cm3": 6.38, "formation_energy_eV_per_atom": -1.821, "band_gap_eV": 4.04, "least_direct_gap_eV": 4.04, "magnetic_order": "none"}, "structure": {"cell": {"a": 4.373, "c": 2.849}, "sites": [["Ge", "2a", 0, 0, 0], ["O", "4f", 0.3059, 0.3059, 0]], "relaxed_in": "HSEsol", "starting_structure": "a measured one from the Crystallography Open Database", "before_relaxation": {"space_group": "P4_2/mnm", "cell": {"a": 4.397, "c": 2.863}, "sites": [["Ge", "2a", 0, 0, 0], ["O", "4f", 0.3063, 0.3063, 0]]}}, "measured": ["Measured at an unlisted temperature: a = 4.397 Å and c = 2.863 Å (Haines et al., Physics and Chemistry of Minerals, 2000; COD 9006849). The relaxed volume is 1.6% smaller. In the measured cell, the relaxed fractional coordinates put every atom within 0.01 Å of its measured place."], "notes_on_the_results": {"notes": ["Relaxed GeO₂: space group P4_2/mnm, 6 atoms in the primitive cell, 9.08 Å³ per atom, 6.38 g/cm³", "Neighbours: Ge has 6 O (4 at 1.86 and 2 at 1.89 Å) [GeO₆ octahedron, angles 80 to 100°]. O has 3 Ge (2 at 1.86 and 1 at 1.89 Å). The shortest Ge–Ge distance is 2.85 Å.", "Formation energy: −1.821 eV per atom, from Ge (space group Fd-3m) and O₂ molecules.", "Magnetism: no moments.", "r²SCAN had relaxed the crystal to 9.31 Å³ per atom.", "Band gap (HSEsol): 4.04 eV, direct, at Γ. On this structure r²SCAN's gap is 2.88 eV, and direct."]}, "run_times": {"this_calculation": ["r²SCAN single point, 4 runs (6 atoms): from 2 s (108 k-points) to 9 s (160 k-points, spin-polarised) on 4 vCPUs, summing to 20 s.", "r²SCAN relaxation (6 atoms, 160 k-points, 5 steps): 5 s on 4 vCPUs (AMD EPYC).", "HSEsol relaxation (6 atoms, 108 k-points, 5 steps): 25 s on 16 vCPUs (AMD EPYC).", "r²SCAN single point with band energies, 2 runs (6 atoms, 160 k-points): 2 s (bands at 3 k-points) and 4 s (bands at 118 k-points) on 4 vCPUs (Intel Xeon).", "HSEsol single point (6 atoms, 250 k-points): 7 s on 16 vCPUs (AMD EPYC).", "Together these used 11 vCPU-minutes."]}}